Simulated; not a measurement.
{"formula": "Li4NiFeO6", "space_group": "C2", "property": "relaxed structure and formation energy", "method": {"name": "r²SCAN+U (U = 2.4 eV on Ni and 2.5 eV on Fe)", "program": "dft", "known_error": "On oxides and halides with a U in our tests, it missed measured formation enthalpies by 0.03 eV per atom and volumes by 1% on average. Its competing phases and elements may have used any of our builds. Put on one zero, their energies agreed within 0.13 meV per atom in nine of ten, but about one magnetic run in fifty ended in another state."}, "notes": ["A learned potential took the relaxation's first steps, and DFT finished it. No distortion of lower symmetry was looked for, except any that an order of spins or orbitals brings, so the crystal may be unstable against one.", "The hull is built from a list of measured and predicted phases of these elements, in the same method. Most of those were relaxed by a learned potential and then loosely by DFT, which in a few left the potential's cell as it was.", "The energies of the metals with a U, and of O₂, F₂ and Cl₂, each have a shift that is fitted to measured formation enthalpies.", "A label such as Li1 counts that element's sites, in the structure's order.", "The formation energy is relative to bcc Li, Ni's fitted energy, Fe's fitted energy and O₂'s fitted energy.", "Our list of phases has no other structure of this formula, so none was compared.", "Its gap is called direct or indirect in the zone of the magnetic cell, which is twice as large as the crystal's primitive cell and folds its bands.", "In our tests on oxides, the gap in r²SCAN with a U missed measured ones by 0.5 eV on average, and was about as often too wide as too narrow.", "r²SCAN+U can choose the wrong magnetic order, or give one to a crystal that really has none."], "caution": "Some of these results are doubtful; see the notes after them.", "structure": {"cell": {"a": 4.87, "b": 8.421, "c": 4.958, "beta": 109.47}, "sites": [["Li", "2a", 0, 0, 0], ["Li", "2a", 0, 0.3244, 0], ["Li", "2a", 0, 0.6658, 0], ["Li", "2b", 0, 0.1613, 0.5], ["Ni", "2b", 0, 0.8303, 0.5], ["Fe", "2b", 0, 0.4952, 0.5], ["O", "4c", 0.2174, 0.6633, 0.7249], ["O", "4c", 0.2482, 0.4824, 0.2756], ["O", "4c", 0.246, 0.8419, 0.2793]], "relaxed_in": "r²SCAN+U (U = 2.4 eV on Ni and 2.5 eV on Fe)", "before_relaxation": {"source": "a calculated one from the Open Quantum Materials Database", "space_group": "C2", "cell": {"a": 4.88, "b": 8.55, "c": 4.942, "beta": 108.68}, "sites": [["Li", "2a", 0, 0, 0], ["Li", "2a", 0, 0.3215, 0], ["Li", "2a", 0, 0.6588, 0], ["Li", "2b", 0, 0.1599, 0.5], ["Ni", "2b", 0, 0.8298, 0.5], ["Fe", "2b", 0, 0.4975, 0.5], ["O", "4c", 0.2254, 0.6533, 0.7317], ["O", "4c", 0.2325, 0.4869, 0.2688], ["O", "4c", 0.2461, 0.8404, 0.2788]]}}, "values": {"formation_energy_eV_per_atom": -1.718, "energy_above_hull_meV_per_atom": 14, "band_gap_eV": 1.44, "gap_is_direct": false, "least_direct_gap_eV": 1.48, "density_g_per_cm3": 4.13, "volume_Å3_per_atom": 7.99, "magnetic_order": "antiferromagnetic", "kind_of_order_is_decided_in_this_method": true, "net_moment_μB_per_formula_unit": 0.0, "dimensions_of_bonding": 3, "is_polar": true, "nearest_neighbours_Å": {"Ni–O": 1.86, "Fe–O": 1.87, "Li–O": 1.99}, "neighbours": {"Li1, Li2 and Li3": "6 O at 1.99 to 2.15 Å [LiO₆ octahedron, angles 81 to 99°]", "Li4": "6 O (4 at 2.03 and 2 at 2.04 Å) [LiO₆ octahedron, angles 83 to 96°]", "Ni": "6 O (2 at 1.86, 2 at 1.88 and 2 at 1.89 Å) [NiO₆ octahedron, angles 84 to 93°]", "Fe": "6 O (2 at 1.87, 2 at 1.89 and 2 at 1.90 Å) [FeO₆ octahedron, angles 83 to 93°]", "O1, O2 and O3": "1 Ni at 1.86 to 1.89 Å, 1 Fe at 1.87 to 1.90 Å and 4 Li at 1.99 to 2.15 Å"}, "shortest_distances_of_other_pairs_Å": {"Li–Li": 2.73, "Li–Ni": 2.79, "Ni–Fe": 2.8, "Li–Fe": 2.81}, "lowest_mixture_of_other_formulas": [{"formula": "Li2FeO3", "space_group": "P-1", "share_of_atoms": 0.5, "formation_energy_eV_per_atom": -1.86, "structure_is_from": "the Materials Project"}, {"formula": "Li2NiO3", "space_group": "C2/m", "share_of_atoms": 0.5, "formation_energy_eV_per_atom": -1.604, "structure_is_from": "the Materials Project"}], "energy_above_that_mixture_meV_per_atom": 14}, "notes_on_the_results": {"notes": ["Through their 6 O, Li1 to Li3 each share edges with 8 Li, 2 Ni and 2 Fe, and corners with 2 Li (Li–O–Li 170 to 171°), 2 Ni and 2 Fe. Through its 6 O, Li4 shares edges with 6 Li, 3 Ni and 3 Fe, and corners with 6 Li (Li–O–Li 170 to 171°). Through its 6 O, Ni shares edges with 9 Li and 3 Fe, and corners with 6 Li. Through its 6 O, Fe shares edges with 9 Li and 3 Ni, and corners with 6 Li.", "The relaxed crystal is itself among the listed phases, one from OQMD.", "Occupations of the d shells' natural orbitals, out of 1 for each spin, with U = 2.5 eV on Fe and 2.4 eV on Ni: Ni, majority 1.00 × 3, 0.55, 0.54 and minority 1.00 × 3, 0.52 × 2; Fe, majority 1.00 × 2, 0.99, 0.52, 0.51 and minority 0.98, 0.40, 0.36, 0.14 × 2.", "The electrons with a U may settle in several states, and this is the lowest that a search found in this cell."]}, "run_times": {"relaxation_and_ground_state": ["The learned potential PET-OMat, first guess at the structure, which DFT may not use (12 atoms): 13 s on 4 vCPUs (AMD EPYC).", "r²SCAN+U single point, 24 runs: from 10 s (12 atoms, 63 k-points, light settings) to 40 s (24 atoms, 32 k-points, spin-polarised, light settings) on 4 vCPUs (Intel Xeon), summing to 11 min.", "r²SCAN+U single point, 8 runs (spin-polarised): from 13 s (12 atoms, 448 k-points) to 24 s (24 atoms, 256 k-points) on 16 vCPUs, summing to 2.6 min.", "r²SCAN+U search for the lowest filling of the orbitals, 3 runs (spin-polarised, light settings): from 37 s (24 atoms, 12 k-points) to 4.7 min (12 atoms, 3×3×3 k-mesh) on 4 vCPUs (Intel Xeon), summing to 7.8 min.", "r²SCAN+U relaxation, 2 runs (12 atoms, spin-polarised): 14 s (100 k-points, 7 steps) and 33 s (180 k-points, 9 steps) on 16 vCPUs (Intel Xeon).", "r²SCAN+U single point with band energies, 3 runs (24 atoms, 256 k-points, spin-polarised): from 25 s (bands at 17 k-points) to 49 s (bands at 122 k-points) on 16 vCPUs (Intel Xeon), summing to 1.7 min.", "Together these used 2.6 vCPU-hours."]}}